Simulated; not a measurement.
{"film": "amorphous SiOₓ with x = 1.75", "guest": "Ge", "method": "Plane-wave PAW DFT in our DFT code, at Γ, in fixed periodic cells with one added atom of the guest. Many starts were proposed by a learned potential, and r²SCAN found every structure here, with a cutoff of 330 eV, coarse grids and a held total spin. Energies are single points at those structures, with a free spin and the program's search for lower electronic states, in r²SCAN, r²SCAN+rVV10 and PBEsol at 570 eV, and in HSE06 and DD-PBE0 at 510 eV. (The cutoffs are smooth, and the program's warnings quote their upper ends, 10% higher.) Another method may prefer another site, spin or path than r²SCAN's. DD-PBE0 is PBE0 with 1/ε∞ of exact exchange, here 0.43. A full shell with a wide gap was tested for a magnetic state only in r²SCAN. There is no spin–orbit coupling, and no thermal or zero-point term. A cell's highest filled and lowest empty Kohn–Sham levels are given where they lie at the guest, shifted for its images, which can put them outside the gap.", "cells": "The film is modelled by 5 periodic cells, with no surface, which were chosen from 12 for a low energy and a wide gap. Each was built from chosen groups, with no dangling bond, by Wooten, Winer and Weaire's bond switching on our own rough springs, at a chosen 2.2 g/cm³, so its chemistry is assumed, and a deposited film has more defects. The learned potential PET-MAD-S 1.6 then relaxed each, with or without a brief anneal, and kept whichever of 30 or more local disturbances lowered it, and r²SCAN+rVV10 relaxed it to zero stress. This record uses 2 of them.", "check_against_measurements": "We found no measured energy of solution or charge level to check these against. Ten ions' bonds in silica, two silicate glasses and As₂Se₃ were a mean of 3.7% from those in X-ray absorption, and mostly too long, which missed our mark of 3%. The measured ions have compensating charges nearby, which these lack, and six are in a glass of another composition.", "known_errors": "Cells scatter by a median 0.14 eV, and in 10 trials another seed's first search moved the stablest energy by a mean of 0.15 eV (each about 6% of a typical one), and at worst by 0.65 eV. In cells four times as large, 9 energies at charge +1 moved by a mean of 0.02 eV (about 1%), 16 at +2 by 0.10 eV (2%), and 10 at higher charges by 0.25 eV (5%), and at worst by 0.53 eV. About a tenth of charged sites have a potential that is centred away from the guest, and can be further off. VASP's r²SCAN, at the same structures, differed from 21 energies of solution by a mean of 0.04 eV (1.5%). A search twice as hard found a site over 0.1 eV lower for 16 of 81 charges, and ended that much higher for 3. Real films have rarer and deeper sites, and other defects, than a few small cells do, and their density may differ.", "film_alone": {"atoms_in_a_cell": {"Si": 40, "O": 70}, "density_g_per_cm3": 2.28, "r²SCAN_permittivity_at_Γ_as_a_median_of_three_cells": {"static": 4.16, "optical": 2.35}, "gap_at_Γ_eV": {"r²SCAN": 4.88, "r²SCAN+rVV10": 4.83, "PBEsol": 4.38, "HSE06": 5.78, "DD-PBE0": 8.06}}, "definitions": "An energy of solution is that of moving one atom from its own crystal (diamond-type Ge, relaxed in each semilocal method on a dense mesh), or from the vacuum, to the lowest site found in a cell. Any electrons go to or from the middle of that method's gap. A real contact sets another Fermi level, and each eV higher adds the charge × 1 eV, so a negative energy needn't mean that the metal dissolves. A charge is the whole cell's, and needn't be the guest's oxidation state. Its images are corrected by Kumagai and Oba's scheme. Charges from 0 to +3 were tried. A learned potential relaxed over 100 starts in a cell, in its voids and its bonds, and at each charge r²SCAN relaxed the lowest few and some others. In cell 1 r²SCAN also started from low sites found there for Ga. The guest replaces no atom, so a slow reaction with the film could end lower. A charge has values only if r²SCAN leaves no loose electron, hole or spin in the film in at least half of the cells, though the film's own bonds may take up or give a pair of electrons. A level under 0 or over the gap lies in a band. Two of the film's atoms count as bonded up to 0.33 Å over their covalent radii's sum, unless both are Si, Ge, B or P and they share two or more N, O or C neighbours. A bond is listed as broken or made only if their distance also changes by over 0.5 Å, and a metal's contacts with metals, Si or Ge aren't listed.", "stablest_charge_at_mid-gap": {"r²SCAN": "0", "r²SCAN+rVV10": "0", "PBEsol": "0", "HSE06": "0", "DD-PBE0": "0"}, "its_mean_energy_of_solution_eV": {"from_its_crystal": {"r²SCAN": 2.04, "r²SCAN+rVV10": 1.92, "PBEsol": 2.04}, "from_the_free_atom": {"r²SCAN": -1.84, "r²SCAN+rVV10": -2.13, "PBEsol": -2.11, "HSE06": -1.58, "DD-PBE0": -1.56}}, "references'_moments_μB": {"the_free_atom": 2.0}, "mean_charge_levels_over_the_valence_edge_eV": {"r²SCAN": {"+2/+1": 0.44, "+1/0": 1.05}, "r²SCAN+rVV10": {"+2/+1": 0.43, "+1/0": 1.04}, "PBEsol": {"+2/+1": 0.67, "+1/0": 0.76}, "HSE06": {"+2/+1": 1.08, "+1/0": 1.61}, "DD-PBE0": {"+2/+1": 2.16, "+1/0": 2.89}}, "methods_agree_on": {"the_stablest_charge": true, "the_sign_from_its_crystal": true, "the_sign_from_the_free_atom": true}, "by_charge": {"0": {"mean_from_its_crystal_eV": {"r²SCAN": 2.04, "r²SCAN+rVV10": 1.92, "PBEsol": 2.04}, "mean_from_the_free_atom_eV": {"r²SCAN": -1.84, "r²SCAN+rVV10": -2.13, "PBEsol": -2.11, "HSE06": -1.58, "DD-PBE0": -1.56}, "r²SCAN_lowest_sites": {"cell 1": {"from_its_crystal_eV": 2.79, "the_same_in_VASP_6.6.1_eV": 2.81, "film's_bonds_changed": {"broken": {"Si–O": 1}}, "neighbours_Å": "O 1.82, Si 2.48", "cell's_moment_μB": 0, "highest_filled_level": {"over_the_film's_valence_edge_eV": 1.44, "share_on_the_guest": 0.37}, "lowest_empty_level": {"over_the_film's_valence_edge_eV": 3.54, "share_on_the_guest": 0.6}, "atoms_within_3.6_Å_of_the_guest_xyz": "O -0.72 -1.67 -0.04; Si -2.12 0.71 -1.06; O -1.74 1.05 1.76; Si -0.50 -3.12 -0.64; O 2.78 -1.50 -0.84; O -0.39 3.11 1.01; Si -1.89 2.52 1.01; O -2.40 2.26 -0.49; O -2.26 0.73 -2.68"}, "cell 2": {"from_its_crystal_eV": 1.28, "film's_bonds_changed": {"broken": {"Si–Si": 1, "Si–O": 1}, "made": {"Si–O": 1}}, "neighbours_Å": "Si 2.40, Si 2.43", "cell's_moment_μB": 0, "highest_filled_level": {"over_the_film's_valence_edge_eV": 0.73, "share_on_the_guest": 0.5}, "lowest_empty_level": {"over_the_film's_valence_edge_eV": 2.5, "share_on_the_guest": 0.64}, "atoms_within_3.6_Å_of_the_guest_xyz": "Si -1.41 1.84 0.62; Si -1.04 -0.51 -2.13; O 1.43 2.85 -0.14; O -0.01 -0.12 -3.32; O 1.36 -1.62 2.59; O -1.40 -2.11 -2.24; Si 0.39 3.23 1.06; O -2.45 0.22 -2.42; O -1.58 -3.21 0.11"}}}, "+1": {"mean_from_its_crystal_eV": {"r²SCAN": 3.43, "r²SCAN+rVV10": 3.3, "PBEsol": 3.47}, "mean_from_the_free_atom_eV": {"r²SCAN": -0.45, "r²SCAN+rVV10": -0.76, "PBEsol": -0.68, "HSE06": -0.31, "DD-PBE0": -0.42}, "r²SCAN_lowest_sites": {"cell 1": {"from_its_crystal_eV": 3.78, "the_same_in_VASP_6.6.1_eV": 3.79, "charge_correction_in_that_eV": 0.39, "film's_bonds_changed": "none", "neighbours_Å": "O 2.19, O 2.27", "cell's_moment_μB": 1.0, "guest's_Hirshfeld_moment_μB": 0.8, "highest_filled_level": {"over_the_film's_valence_edge_eV": 0.62, "share_on_the_guest": 0.79}, "lowest_empty_level": {"over_the_film's_valence_edge_eV": 2.68, "share_on_the_guest": 0.74}, "atoms_within_3.6_Å_of_the_guest_xyz": "O -2.14 0.48 -0.08; O -0.36 -2.11 0.76; O 2.19 -2.05 0.72; O -2.22 -0.75 2.12; Si -1.25 -2.04 2.17; Si 0.98 -3.08 0.44; Si -2.58 1.59 -1.26; O -1.41 2.67 -1.31; Si -3.22 -0.03 1.11"}, "cell 2": {"from_its_crystal_eV": 3.07, "charge_correction_in_that_eV": 0.36, "film's_bonds_changed": {"broken": {"Si–Si": 1, "Si–O": 1}, "made": {"Si–O": 1}}, "neighbours_Å": "Si 2.41, Si 2.43", "cell's_moment_μB": 1.0, "guest's_Hirshfeld_moment_μB": 0.64, "highest_filled_level": {"over_the_film's_valence_edge_eV": -1.08, "share_on_the_guest": 0.55}, "lowest_empty_level": {"over_the_film's_valence_edge_eV": 0.54, "share_on_the_guest": 0.57}, "atoms_within_3.6_Å_of_the_guest_xyz": "Si -1.17 1.91 0.88; Si -0.79 -0.74 -2.18; O -2.15 0.09 -2.23; O 1.72 2.70 -0.01; O 0.28 -0.28 -3.26; O -1.14 -2.31 -2.23; O -2.18 2.63 -0.19; O 1.58 -1.63 2.63; Si 0.73 3.20 1.17; O -1.32 -3.29 0.16; Si -2.35 0.83 2.56"}}}, "+2": {"mean_from_its_crystal_eV": {"r²SCAN": 5.43, "r²SCAN+rVV10": 5.28, "PBEsol": 4.98}, "mean_from_the_free_atom_eV": {"r²SCAN": 1.56, "r²SCAN+rVV10": 1.22, "PBEsol": 0.83, "HSE06": 1.5, "DD-PBE0": 1.44}, "r²SCAN_lowest_sites": {"cell 1": {"from_its_crystal_eV": 5.47, "the_same_in_VASP_6.6.1_eV": 5.5, "charge_correction_in_that_eV": 1.53, "film's_bonds_changed": "none", "neighbours_Å": "O 2.07, O 2.07, O 2.08", "cell's_moment_μB": 0, "lowest_empty_level": {"over_the_film's_valence_edge_eV": 1.98, "share_on_the_guest": 0.58}, "atoms_within_3.6_Å_of_the_guest_xyz": "O 0.94 -0.32 -1.81; O -1.20 -1.68 -0.10; O 0.90 -1.58 1.00; O 1.93 0.54 1.88; Si -0.43 -2.62 1.05; Si 0.52 1.01 -2.84; O -2.82 -0.16 -1.35; O -1.07 1.20 -2.69; Si 2.21 -1.05 1.98; Si -2.80 -1.67 -0.75; O 1.40 2.16 -2.15; Si 1.77 -1.65 -2.50"}, "cell 2": {"from_its_crystal_eV": 5.4, "charge_correction_in_that_eV": 1.51, "film's_bonds_changed": "none", "neighbours_Å": "O 2.02, O 2.09, O 2.13", "cell's_moment_μB": 0, "lowest_empty_level": {"over_the_film's_valence_edge_eV": 1.74, "share_on_the_guest": 0.5}, "atoms_within_3.6_Å_of_the_guest_xyz": "O -1.90 -0.37 0.60; O -0.41 2.04 0.17; O -0.62 -0.17 -2.03; O 1.08 1.67 -1.85; O -1.26 -2.36 -0.96; Si 0.73 0.44 -2.83; Si -2.21 -2.08 0.35; Si 0.51 2.93 -0.98; Si -2.35 0.56 2.00; Si -1.47 -1.59 -2.39; Si -1.32 2.60 1.53; O 1.82 -0.73 -2.70; O -1.56 -2.67 1.70"}}}}, "charges_with_no_value": {"+3": "In r²SCAN a hole lies in the film, or in a new bond between its anions, in most or all of the cells."}, "doubts": ["Some of these results are doubtful; see the notes after them."], "notes_on_the_results": {"doubts": ["No lower charge than the stablest was tried."]}, "run_times": ["relaxations with a learned potential, and not DFT, 16 runs (111 atoms): 4 to 17 s each on one shared H100.", "relaxations at each charge, in r²SCAN at the searches' cutoff, in our DFT code, 2 runs (111 atoms): 85 to 90 s each on one H100.", "relaxations at each charge, in r²SCAN at the searches' cutoff, in our DFT code, 4 runs (111 atoms): 49 to 672 s each on 4 vCPUs (AMD EPYC 9755).", "single points in r²SCAN, then r²SCAN+rVV10, then PBEsol, with the search for lower states, in our DFT code, 8 runs (110 to 111 atoms): 52 to 243 s each on 8 vCPUs (AMD EPYC, AMD EPYC 9755).", "single points in HSE06, then DD-PBE0, with the search for lower states, in our DFT code, 2 runs (110 atoms): 16 to 18 s each on one H200.", "relaxations of the film with the guest taken out, in r²SCAN at the searches' cutoff, in our DFT code, 2 runs (110 atoms): 210 to 226 s each on 4 vCPUs (AMD EPYC 9755).", "single points in HSE06, then DD-PBE0, with the search for lower states, in our DFT code, 6 runs (111 atoms): 18 to 33 s each on one H100.", "single points in r²SCAN, with the search for lower states, in our DFT code (110 atoms): 125 s on 8 vCPUs (AMD EPYC 9755).", "the free atom in r²SCAN, in our DFT code (1 atoms): 193 s on 8 vCPUs (AMD EPYC).", "the free atom in r²SCAN+rVV10, in our DFT code (1 atoms): 156 s on 8 vCPUs (AMD EPYC).", "the free atom in PBEsol, in our DFT code (1 atoms): 48 s on 8 vCPUs (AMD EPYC).", "the free atom in HSE06, in our DFT code (1 atoms): 116 s on 8 vCPUs (AMD EPYC).", "the free atom in DD-PBE0, in our DFT code (1 atoms): 117 s on 8 vCPUs (AMD EPYC 9755).", "the guest's own crystal, relaxed in r²SCAN, in our DFT code (2 atoms): 9 s on 8 vCPUs (AMD EPYC).", "the guest's own crystal, relaxed in r²SCAN+rVV10, in our DFT code (2 atoms): 16 s on 8 vCPUs (AMD EPYC).", "the guest's own crystal, relaxed in PBEsol, in our DFT code (2 atoms): 8 s on 8 vCPUs (AMD EPYC)."]}